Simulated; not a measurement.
{"formula": "YBSe3", "space_group": "P2_1/c", "property": "spin–orbit splittings at the band edges", "method": {"name": "r²SCAN with spin–orbit coupling", "program": "dft", "known_error": "In our tests on 11 semiconductors with no atom heavier than tellurium, r²SCAN's split-off energies were typically 5% under the measured ones (in Carrier and Wei, arXiv:cond-mat/0403409), while its gaps are usually too narrow, and its spin splittings have had only one test against measurement (Sakano et al., arXiv:1205.3005)."}, "notes": ["The bands, and so the gap, were made self-consistent with spin–orbit coupling, with no atom moved.", "The crystal has an inversion, which with time reversal keeps every level twofold, so no band's spins are split.", "Coordinates of k are in the reciprocal axes of the conventional cell.", "The remaining notes are on the crystal's structure and ground state.", "The gap in r²SCAN is typically 20 to 30% too narrow, by our tests."], "values": {"r²SCAN_gap_without_the_coupling_eV": 1.81, "r²SCAN_gap_with_the_coupling_eV": 1.81, "valence_top_at": "near k = (0.29, 0, 0.04)", "conduction_bottom_at": "near k = (0.5, 0.46, 0)", "valence_spin_splitting_meV": 0, "valence_spin_splitting_coefficient_α_eV_Å": 0, "conduction_spin_splitting_meV": 0, "conduction_spin_splitting_coefficient_α_eV_Å": 0}, "structure": {"cell": {"a": 6.595, "b": 7.453, "c": 10.997, "beta": 123.95}, "sites": [["Y", "4e", 0.2046, 0.1284, 0.2469], ["B", "4e", 0.1975, 0.65, 0.0933], ["Se", "4e", 0.0671, 0.1955, 0.9327], ["Se", "4e", 0.2737, 0.6873, 0.9474], ["Se", "4e", 0.3929, 0.0091, 0.7592]], "relaxed_in": "r²SCAN", "starting_structure": "a calculated one from the Alexandria database"}, "ground_state": {"method": "r²SCAN", "program": "dft", "energy_above_hull_meV_per_atom": 80, "magnetic_order": "none"}, "notes_on_the_results": {"notes": ["Without the coupling, neither edge is a threefold level that lies clear of the other bands, so no split-off energy is given."]}, "run_times": {"this_property": ["r²SCAN+SOC single point with band energies (20 atoms, 24 k-points, with a search for the band edges over many further k-points): 27 s on 16 vCPUs (AMD EPYC)."]}}